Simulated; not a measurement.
{"formula": "Nb3Mn", "space_group": "Immm", "property": "relaxed structure and formation energy", "method": {"name": "r²SCAN", "program": "dft", "known_error": "On magnetic metals in our tests, it missed measured formation enthalpies by 0.08 eV per atom and volumes by 2% on average. Its competing phases and elements may have used any of our builds. Put on one zero, their energies agreed within 0.13 meV per atom in nine of ten, but about one magnetic run in fifty ended in another state."}, "notes": ["A learned potential took the relaxation's first steps, and DFT finished it. No distortion of lower symmetry was looked for, except any that an order of spins or orbitals brings, so the crystal may be unstable against one.", "The hull is built from a list of measured and predicted phases of these elements, in the same method. Most of those were relaxed by a learned potential and then loosely by DFT, which in a few left the potential's cell as it was.", "In our tests the cohesive energies of 22 transition metals missed by 0.4 eV per atom on average, and a compound carries its elements' errors in proportion.", "The states at the Fermi level are averaged over about 0.1 eV.", "A label such as Nb1 counts that element's sites, in the structure's order.", "The formation energy is relative to bcc Nb and antiferromagnetic δ-Mn (lower in r²SCAN than its usual form).", "r²SCAN can give a metal moments that are too large, or that the real one lacks, and can choose the wrong order."], "caution": "Some of these results are doubtful; see the notes after them.", "values": {"formation_energy_eV_per_atom": 0.072, "energy_above_hull_meV_per_atom": 85, "cohesive_energy_eV_per_atom": 5.56, "band_gap_eV": 0.0, "states_at_fermi_level_per_eV_per_atom": 0.93, "unenhanced_sommerfeld_coefficient_mJ_per_K2_per_mol_of_atoms": 2.2, "density_g_per_cm3": 8.21, "volume_Å3_per_atom": 16.87, "magnetic_order": "antiferromagnetic", "kind_of_order_is_decided_in_this_method": true, "net_moment_μB_per_formula_unit": 0.0, "dimensions_of_bonding": 3, "is_polar": false, "nearest_neighbours_Å": {"Nb–Mn": 2.76, "Nb–Nb": 2.76}, "neighbours": {"Nb1": "10 Nb (4 at 2.76, 4 at 3.20 and 2 at 3.30 Å) and 4 Mn at 2.84 Å", "Nb2": "10 Nb (6 at 2.76 to 2.84 and 4 at 3.20 to 3.30 Å) and 4 Mn (2 at 2.76 and 2 at 3.20 Å)", "Mn": "12 Nb (4 at 2.76, 4 at 2.84 and 4 at 3.20 Å)"}, "shortest_distances_of_other_pairs_Å": {"Mn–Mn": 3.3}, "lowest_mixture_of_other_formulas": [{"formula": "Nb", "share_of_atoms": 0.625}, {"formula": "NbMn2", "space_group": "Ama2", "share_of_atoms": 0.375, "formation_energy_eV_per_atom": -0.037}], "energy_above_that_mixture_meV_per_atom": 85}, "structure": {"cell": {"a": 3.296, "b": 4.618, "c": 8.868}, "sites": [["Nb", "2a", 0, 0, 0], ["Nb", "4j", 0.5, 0, 0.2498], ["Mn", "2c", 0.5, 0.5, 0]], "relaxed_in": "r²SCAN", "before_relaxation": {"source": "a calculated one from the Alexandria database", "space_group": "Immm", "cell": {"a": 3.198, "b": 4.512, "c": 9.114}, "sites": [["Nb", "2a", 0, 0, 0], ["Nb", "4j", 0.5, 0, 0.2616], ["Mn", "2c", 0.5, 0.5, 0]]}}, "notes_on_the_results": {"notes": ["Another structure of this formula, one built by analogy in space group Fm-3m, lies 3 meV per atom below the crystal, which counts as a tie, and has nearly the same volume.", "In its magnetic order, a distortion strains the crystal by up to 0.9%, which is averaged out in the structure that is given."]}, "run_times": {"relaxation_and_ground_state": ["The learned potential PET-OMat, first guess at the structure, which DFT may not use (4 atoms): 8 s on 4 vCPUs (AMD EPYC).", "r²SCAN single point, 12 runs: from 6 s (4 atoms, 648 k-points, light settings) to 28 s (8 atoms, 324 k-points, spin-polarised, light settings) on 4 vCPUs (AMD EPYC), summing to 2.4 min.", "r²SCAN single point, 12 runs (spin-polarised): from 9 s (8 atoms, 288 k-points, light settings) to 43 s (16 atoms, 256 k-points, light settings) on 16 vCPUs (AMD EPYC), summing to 3.3 min.", "r²SCAN relaxation (4 atoms, 560 k-points, 5 steps): 11 s on 4 vCPUs (AMD EPYC).", "r²SCAN relaxation, 5 runs: from 8 s (4 atoms, 480 k-points, spin-polarised, 8 steps) to 32 s (4 atoms, 3,087 k-points, spin-polarised, 7 steps) on 16 vCPUs (AMD EPYC), summing to 1.7 min.", "r²SCAN single point, 5 runs (4 atoms, spin-polarised, light settings): from 21 s (648 k-points) to 36 s (960 k-points) on 4 vCPUs (AMD EPYC), summing to 2.2 min.", "r²SCAN single point with band energies (8 atoms, 675 k-points, bands at 467 k-points, spin-polarised): 27 s on 16 vCPUs (AMD EPYC).", "Together these used 1.8 vCPU-hours."]}}